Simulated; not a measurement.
{"formula": "Ag3CuS2", "space_group": "I4_1/amd", "property": "relaxed structure and ground state", "method": {"name": "optB86b-vdW", "program": "VASP 6.6.1", "in_general": "The crystal is relaxed with density functional theory in VASP, a plane-wave PAW code, using optB86b-vdW, a nonlocal van der Waals functional, with spin. DFT starts from a learned potential's guess (PET-MAD or PET-OMat) where that lies near the starting structure, and from the starting structure too where the guess goes far. A few collinear magnetic orders are tried wherever a moment survives, and the relaxation keeps the starting symmetry unless such an order lowers it. All this is at 0 K, for perfectly ordered crystals, without zero-point energy, spin–orbit coupling or a Hubbard U. VASP gives the energies, forces and stresses, and our own optimiser moves the atoms and the cell, with the stress corrected for the finite cutoff."}, "values": {"volume_Å3_per_atom": 17.74, "density_g_per_cm3": 7.04, "formation_energy_eV_per_atom": -0.061, "band_gap_eV": 0.0, "magnetic_order": "none"}, "structure": {"origin_choice": 2, "cell": {"a": 8.276, "c": 12.429}, "sites": [["Ag", "8c", 0, 0, 0], ["Ag", "16g", 0.3162, 0.5662, 0.875], ["Cu", "8e", 0, 0.25, 0.2242], ["S", "16h", 0, -0.0131, 0.2149]], "relaxed_in": "optB86b-vdW", "starting_structure": "a measured one from the Crystallography Open Database", "before_relaxation": {"space_group": "I4_1/amd", "origin_choice": 2, "cell": {"a": 8.671, "c": 11.757}, "sites": [["Ag", "8c", 0, 0, 0], ["Ag", "16g", 0.3119, 0.5619, 0.875], ["Cu", "8e", 0, 0.25, 0.2153], ["S", "16h", 0, 0.001, 0.2125]]}}, "measured": ["Measured at an unlisted temperature: a = 8.671 Å and c = 11.757 Å (Baker et al., Australian Journal of Chemistry, 1992; COD 9012598). The relaxed volume is 3.7% smaller. In the measured cell, the relaxed fractional coordinates put every atom within 0.13 Å of its measured place. One Ag atom's 4 nearest Ag in the measured crystal lie at a mean of 3.13 Å, and in the relaxed one the same atoms lie at a mean of 3.19 Å. Either the calculation or the measurement may be at fault, since published coordinates are often much less sure than the cell."], "notes_on_the_results": {"notes": ["Relaxed Ag₃CuS₂: space group I4_1/amd, 24 atoms in the primitive cell, 17.74 Å³ per atom, 7.04 g/cm³", "Neighbours: Ag1 has 6 S (2 at 2.67 and 4 at 2.88 Å) and 4 Ag at 3.09 Å [AgS₆ octahedron, angles 80 to 100°]. Ag2 has 4 S (2 at 2.59 and 2 at 2.92 Å), 4 Cu (2 at 2.85 and 2 at 3.27 Å) and 6 Ag (2 at 3.04, 2 at 3.09 and 2 at 3.30 Å). Cu has 2 S at 2.18 Å (174° apart) and 8 Ag (4 at 2.85 and 4 at 3.27 Å). S has 1 Cu at 2.18 Å and 7 Ag at 2.59 to 2.92 Å. The shortest Cu–Cu distance is 3.75 Å.", "Formation energy: −0.061 eV per atom, from fcc Ag (space group Fm-3m), fcc Cu (space group Fm-3m) and orthorhombic S₈ (space group Fddd).", "Magnetism: no moments. No lower state came from starting with parallel spins.", "Band gap (optB86b-vdW): none, or under 0.05 eV, as the valence and conduction bands touch or nearly do. The density of states at the Fermi level, averaged over about 0.1 eV, is under 0.02 per eV per atom."]}, "run_times": {"this_calculation": ["VASP, optB86b-vdW single point, 4 runs (24 atoms): from 2.2 min (75 k-points, light settings) to 3.5 min (75 k-points, spin-polarised, light settings) on 32 vCPUs, summing to 12 min.", "The learned potential PET-OMat, finite-difference Hessian to precondition DFT's relaxation, 2 runs (24 atoms): 13 to 14 s each on 4 vCPUs (AMD EPYC).", "VASP, optB86b-vdW relaxation, 2 runs (24 atoms): 8.4 min (3×3×3 k-mesh, 7 steps) and 8.4 min (75 k-points, 3 steps) on 32 vCPUs.", "VASP, optB86b-vdW single point with band energies (24 atoms, 5×5×5 k-mesh, bands at 154 k-points): 13 min on 32 vCPUs (Intel Xeon).", "Together these used 22 vCPU-hours."]}}